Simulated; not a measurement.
{"formula": "CuAsF6", "space_group": "Fm-3m", "property": "band gap", "method": {"name": "HSE06, without phonons or spin–orbit coupling, but for the values that name the coupling", "program": "dft", "known_error": "In our tests on 80 compounds of Cu or Ag, HSE06 missed the measured gap by 0.35 eV on average, and was usually too narrow."}, "notes": ["The change that spin–orbit coupling makes to the gap is from HSE06 made self-consistent with it.", "The remaining notes are on the crystal's structure and ground state.", "r²SCAN puts Cu's and Ag's filled d levels too high, so such a compound's gap is typically 1 to 2 eV too narrow, and can close."], "values": {"band_gap_eV": 1.02, "gap_type": "direct", "valence_top_at": "Γ", "conduction_bottom_at": "Γ", "least_direct_gap_eV": 1.02, "band_gap_with_spin_orbit_eV": 1.0, "least_direct_gap_with_spin_orbit_eV": 1.0}, "structure": {"cell": {"a": 7.781}, "sites": [["Cu", "4a", 0, 0, 0], ["As", "4b", 0.5, 0.5, 0.5], ["F", "24e", 0.2717, 0, 0]], "relaxed_in": "r²SCAN", "starting_structure": "a calculated one from the Alexandria database"}, "ground_state": {"method": "r²SCAN", "program": "dft", "energy_above_hull_meV_per_atom": 104, "band_gap_eV": 0.0, "magnetic_order": "none"}, "notes_on_the_results": {"notes": ["The valence bands are as high at X, to within 0.01 eV.", "The structure was relaxed as a metal's, since r²SCAN leaves it no gap."]}, "run_times": {"this_property": ["HSE06 single point with band energies (8 atoms, 5×5×5 k-mesh, bands at 5 k-points): 16 s on 16 vCPUs (AMD EPYC).", "r²SCAN+SOC single point with band energies (8 atoms, 6×6×6 k-mesh, with a search for the band edges over many further k-points): 7 s on 16 vCPUs (AMD EPYC).", "HSE06+SOC single point with band energies (8 atoms, 5×5×5 k-mesh, bands at 3 k-points): 1.8 min on 16 vCPUs (AMD EPYC).", "Together these used 35 vCPU-minutes."]}}